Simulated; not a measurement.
{"formula": "NaTc2Br8", "space_group": "P-1", "property": "magnetic ground state among collinear orders", "method": {"name": "r²SCAN+rVV10", "program": "dft", "known_error": "On insulators without a U in our tests, it told rightly whether a magnet has a net moment or is an antiferromagnet in 124 of 135, missed measured ordered moments by 0.4 μB on average, and gave an order to 9 of 22 that really have none. Its competing phases and elements may have used any of our builds. Put on one zero, their energies agreed within 0.13 meV per atom in nine of ten, but about one magnetic run in fifty ended in another state."}, "notes": ["The moments are spins alone, and a site's is that within a sphere whose radius is about 0.4 of its atom's shortest bond. That holds only a third to three quarters of a 4d or 5d ion's spin.", "A label such as Br1 counts that element's sites, in the structure's order.", "Without a U, the gap in r²SCAN+rVV10 of a compound with moments on an open d shell can be several times too narrow."], "caution": "Some of these results are doubtful; see the notes after them.", "structure": {"cell": {"a": 6.373, "b": 7.176, "c": 7.675, "alpha": 102.1, "beta": 91.91, "gamma": 114.96}, "sites": [["Na", "1a", 0, 0, 0], ["Tc", "2i", 0.2322, 0.4948, 0.6213], ["Br", "2i", 0.1951, 0.7417, 0.4364], ["Br", "2i", 0.2248, 0.7241, 0.9033], ["Br", "2i", 0.2954, 0.2557, 0.7874], ["Br", "2i", 0.314, 0.2819, 0.3361]], "relaxed_in": "r²SCAN+rVV10", "starting_structure": "a calculated one from the Alexandria database"}, "values": {"magnetic_order": "antiferromagnetic", "kind_of_order_is_decided_in_this_method": true, "net_moment_μB_per_formula_unit": 0.0, "site_moments_μB": {"Tc": [1.78, -1.78], "Br1": [0.05, -0.05], "Br2": [0.08, -0.08], "Br3": [0.03, -0.03]}, "list_of_orders": [{"order": "the ground state's order (spins opposed in none of the Tc–Tc pairs at 3.48 Å, none at 3.92 Å, all at 6.25 Å and all at 6.61 Å)", "energy_meV_per_magnetic_atom": -5.8}, {"order": "spins opposed in none of the Tc–Tc pairs at 3.48 Å, none at 3.92 Å, none at 6.25 Å and all at 6.61 Å", "energy_meV_per_magnetic_atom": -4.0}, {"order": "spins opposed in none of the Tc–Tc pairs at 3.48 Å, none at 3.92 Å, all at 6.25 Å and none at 6.61 Å", "energy_meV_per_magnetic_atom": -3.0}, {"order": "parallel spins", "energy_meV_per_magnetic_atom": 0}, {"order": "spins opposed in all of the Tc–Tc pairs at 3.48 Å, all at 3.92 Å, all at 6.25 Å and all at 6.61 Å", "energy_meV_per_magnetic_atom": 108}]}, "ground_state": {"method": "r²SCAN+rVV10", "program": "dft", "energy_above_hull_meV_per_atom": 41}, "notes_on_the_results": {"notes": ["By their coarse meshes of k-points, the list's energies can be several meV off.", "Spins are parallel out to 3.92 Å, and opposed in all of the Tc–Tc pairs at 6.25 Å and in none at 6.37 Å. The spins form (0 1 −1) layers 1.4 to 4.1 Å apart, two up and two down.", "This is the lowest state found from 17 collinear starts. The list's distances and energies, per Tc, are from rougher runs with fewer k-points, on the structure relaxed from parallel spins. With the full k-points, and relaxed only where that promised a gain, this state lies 5.8 meV per Tc below parallel spins. Relaxing this order promised next to no gain, so its structure is the one to which the parallel start relaxed. The list leaves out further states, from +1.7 up."]}}